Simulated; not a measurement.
{"series": "A radical breaks one of a surface atom's bonds (the etchant: X; the surface: Si(100)-(2×1), with one X on each dimer atom; the site: 1; the bond: to *Ge (a back bond); the atom's end groups: X₂; the atom's bonds to the solid: 2; the atom that the radical attacks: the reacting one; the earlier steps: 1 × X₂; the atom's replaced neighbours: 2 Ge)", "what_changes": "the halogen X", "about": "These values are gathered from the members' own records, and the series may have further members that aren't given here. A pair of members is compared in the methods that have both. The methods disagree on it if two put it in opposite orders, each by more than any stated margin, and it's otherwise too close to tell if one is within that margin. Signs are counted likewise. A percentage is null where the mean size is within the margin. Agreement between methods doesn't show that they're right.", "quantities": [{"quantity": "the largest rise on the whole way from the reactants to the products, any desorption included, in eV", "methods_and_checks": ["Plane-wave PAW DFT on slabs in the DFT code, with no zero-point terms. A learned potential proposed the structures, r²SCAN+rVV10 converged them, and any other method is a single point on those. For five abstractions of H from silanes and germane by H or Br atoms in the gas, whose measured activation energies are 0.03 to 0.22 eV, r²SCAN+rVV10 and HSE06-D3(BJ) gave no barrier, and CCSD(T) on r²SCAN+rVV10's paths was 67% too low, so all missed our mark. The highest step of one atom's removal didn't predict the measured activation energies of eight whole etches of Si and SiO₂, and missed our mark. Three of those, all by halogens or their atoms, had a stage for which no path to a stable product was found, and the other five were off by 0.8 eV on average (about 80%). RPBE has no dispersion term, so can put a state that dispersion binds, as it does a large adsorbed molecule, far too high. The methods' agreement is therefore also counted without it. A value “on a cluster” is a hybrid's on the slab, corrected to the named method on a cluster that is cut from it, and so isn't independent of that hybrid's."], "members": [{"member": "F", "note": "No saddle was found. Its own record lists a doubt. Its path was found by leading the etchant in along one line, and a free one may react elsewhere first.", "r²SCAN+rVV10": 0.0}, {"member": "Cl", "note": "Its own record lists a doubt. Its saddle is very loose, or another motion's. Its layer is crowded, and the value includes that strain or its relief. Its path was found by leading the etchant in along one line, and a free one may react elsewhere first.", "r²SCAN+rVV10": 0.06, "CCSD(T) on a cluster": 0.07, "HSE06-D3(BJ)": 0.05, "rev-vdW-DF2": 0.07, "RPBE": 0.2, "ωB97M-V on a cluster": 0.05}]}, {"quantity": "the reaction energy, in eV", "methods_and_checks": ["Plane-wave PAW DFT on slabs in the DFT code, with no zero-point terms. A learned potential proposed the structures, r²SCAN+rVV10 converged them, and any other method is a single point on those. For five abstractions of H from silanes and germane by H or Br atoms in the gas, whose measured activation energies are 0.03 to 0.22 eV, r²SCAN+rVV10 and HSE06-D3(BJ) gave no barrier, and CCSD(T) on r²SCAN+rVV10's paths was 67% too low, so all missed our mark. The highest step of one atom's removal didn't predict the measured activation energies of eight whole etches of Si and SiO₂, and missed our mark. Three of those, all by halogens or their atoms, had a stage for which no path to a stable product was found, and the other five were off by 0.8 eV on average (about 80%). RPBE has no dispersion term, so can put a state that dispersion binds, as it does a large adsorbed molecule, far too high. The methods' agreement is therefore also counted without it. A value “on a cluster” is a hybrid's on the slab, corrected to the named method on a cluster that is cut from it, and so isn't independent of that hybrid's."], "members": [{"member": "F", "note": "Its own record lists a doubt.", "r²SCAN+rVV10": -4.22, "CCSD(T) on a cluster": -4.09, "HSE06-D3(BJ)": -3.96, "rev-vdW-DF2": -4.33, "RPBE": -3.95, "ωB97M-V on a cluster": -4.14}, {"member": "Cl", "note": "Its own record lists a doubt. Its layer is crowded, and the value includes that strain or its relief.", "r²SCAN+rVV10": -2.74, "CCSD(T) on a cluster": -2.56, "HSE06-D3(BJ)": -2.66, "rev-vdW-DF2": -2.6, "RPBE": -2.06, "ωB97M-V on a cluster": -2.75}], "agreement": {"margin": 0.03, "all methods but CCSD(T) on a cluster and RPBE and ωB97M-V on a cluster": {"on_each_member's_sign": {"agree": 2, "disagree": 0}, "on_each_pair's_order": {"agree": 1, "disagree": 0}}, "all methods": {"on_each_member's_sign": {"agree": 2, "disagree": 0}, "on_each_pair's_order": {"agree": 1, "disagree": 0}}, "HSE06-D3(BJ) against r²SCAN+rVV10": {"on_each_member's_sign": {"agree": 2, "disagree": 0}, "on_each_pair's_order": {"agree": 1, "disagree": 0}, "mean_difference": 0.17, "mean_absolute_difference_as_percent_of_the_mean_size": 4.9, "mean_absolute_difference_in_changes_between_members_as_percent_of_their_mean_size": 12.2}, "rev-vdW-DF2 against r²SCAN+rVV10": {"on_each_member's_sign": {"agree": 2, "disagree": 0}, "on_each_pair's_order": {"agree": 1, "disagree": 0}, "mean_difference": 0.015, "mean_absolute_difference_as_percent_of_the_mean_size": 3.6, "mean_absolute_difference_in_changes_between_members_as_percent_of_their_mean_size": 16.9}, "CCSD(T) on a cluster against r²SCAN+rVV10": {"on_each_member's_sign": {"agree": 2, "disagree": 0}, "on_each_pair's_order": {"agree": 1, "disagree": 0}, "mean_difference": 0.155, "mean_absolute_difference_as_percent_of_the_mean_size": 4.5, "mean_absolute_difference_in_changes_between_members_as_percent_of_their_mean_size": 3.4}, "RPBE against r²SCAN+rVV10": {"on_each_member's_sign": {"agree": 2, "disagree": 0}, "on_each_pair's_order": {"agree": 1, "disagree": 0}, "mean_difference": 0.475, "mean_absolute_difference_as_percent_of_the_mean_size": 13.6, "mean_absolute_difference_in_changes_between_members_as_percent_of_their_mean_size": 27.7}, "ωB97M-V on a cluster against r²SCAN+rVV10": {"on_each_member's_sign": {"agree": 2, "disagree": 0}, "on_each_pair's_order": {"agree": 1, "disagree": 0}, "mean_difference": 0.035, "mean_absolute_difference_as_percent_of_the_mean_size": 1.3, "mean_absolute_difference_in_changes_between_members_as_percent_of_their_mean_size": 6.1}}}]}